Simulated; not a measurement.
{"formula": "TlSrTeI", "space_group": "R3m", "property": "refractive index and optical absorption", "method": {"name": "r²SCAN+rVV10 by independent particles, moved to HSE06's gap, without excitons, local fields, phonons or spin–orbit coupling", "program": "dft", "known_error": "In our tests on 54 crystals with direct gaps over 1.2 eV, it missed the refractive index measured below the gap by 3% on average, while Abbe numbers were about a quarter too high, and absorption near the edge was often only half the measured."}, "notes": ["Local fields would lower the index and the absorption most for light polarised perpendicular to its layers. In our tests on four layered semiconductors, that index less the one within the layers was 0.2 to 0.6 too high, so a large birefringence may be half the real one, and a small one many times too small or of the wrong sign. If p, d or f levels of Tl, Te and I form a band edge, spin–orbit coupling mixes them, which can shrink the spread between polarisations.", "The onsets share the error of HSE06's gap. In our tests on ten halides of Tl or Pb, HSE06 without spin–orbit coupling missed the measured gap by 0.3 eV on average, either way.", "In our tests on five halides of Tl or Pb, HSE06's gap with the coupling was 0.4 to 1.0 eV narrower than the measured one.", "Coordinates of k are in the reciprocal axes of the conventional cell.", "The remaining notes are on the crystal's structure and ground state.", "Without spin–orbit coupling, the gap in r²SCAN+rVV10 of a halide of Tl or Pb is typically about 10% too narrow.", "With spin–orbit coupling a gap in r²SCAN+rVV10 is usually too narrow, so it needn't be nearer the real one than the gap without."], "caution": "Some of these results are doubtful; see the notes after them.", "structure": {"cell": {"a": 4.687, "c": 25.457}, "sites": [["Tl", "3a", 0, 0, 0], ["Sr", "3a", 0, 0, 0.1876], ["Te", "3a", 0, 0, 0.5926], ["I", "3a", 0, 0, 0.7769]], "relaxed_in": "r²SCAN+rVV10", "starting_structure": "a calculated one from the Alexandria database"}, "values": {"refractive_index_at_long_wavelengths": 2.37, "electronic_permittivity": 5.61, "refractive_index_at_589_nm": 2.56, "refractive_index_at_589_nm_by_polarisation": {"across c": 2.56, "along c": 2.57}, "birefringence_at_long_wavelengths": 0.017, "birefringence_at_589_nm": 0.014, "abbe_number": 9.1, "onset_of_direct_absorption_at_1_per_μm_eV": 3.23, "onset_above_band_gap_eV": 0.28, "onset_of_direct_absorption_at_10_per_μm_eV": 3.57, "direct_absorption_at_589_nm_per_μm": 0, "efficiency_of_an_ideal_solar_cell_0.5_μm_thick_by_direct_absorption_percent": 3.2}, "ground_state": {"method": "r²SCAN+rVV10", "program": "dft", "energy_above_hull_meV_per_atom": 33, "magnetic_order": "none"}, "notes_on_the_results": {"notes": ["Every transition is moved up by 0.22 eV, which makes the least direct gap 2.95 eV, as in HSE06. That is also its band gap.", "The transition across r²SCAN+rVV10's least direct gap, at the zone-boundary point k = (0, 0, 1.5), is allowed: its Kane energy 2|p|²/m is 1.72 eV, as a mean over polarisations (0.00 across c and 5.2 along c).", "Some polarisation reaches 1 per μm at 3.01 eV, and at 3.38 eV all of them do, a spread of 0.38 eV. By axis, it is first reached at 3.38 eV across c and 3.01 eV along c.", "Up to 10 eV, the mean ε₂, smoothed by 0.1 eV, has peaks of 11 at 4.3 eV, 11 at 5.3 eV and 3.8 at 8.2 eV.", "Sunlight (AM1.5G) offers 2.1 mA/cm² above the band gap of 2.95 eV, of which a film 500 nm thick on a mirror, with no reflection at its front, absorbs 1.3. With only the radiative loss of a perfect absorber with that gap, a film's efficiency would be 3.2%.", "Spin–orbit coupling, which is left out, narrows the least direct gap by 0.32 eV, and may move the onsets by as much. The Abbe number would be lower, with the edge so near to blue light. A solar cell's efficiency could be far from this one."]}, "run_times": {"this_property": ["HSE06 single point with band energies (4 atoms, 64 k-points, bands at 2 k-points): 14 s on 16 vCPUs (Intel Xeon).", "r²SCAN+rVV10 single point with independent-particle optics (4 atoms, 108 k-points, 61 bands, k·p interpolation between the k-points): 39 s on 4 vCPUs (Intel Xeon).", "r²SCAN+rVV10 single point with independent-particle optics (4 atoms, 108 k-points, 1 k-point for the optics, 17 empty bands): 24 s on 4 vCPUs (Intel Xeon).", "Together these used 7.9 vCPU-minutes."]}}